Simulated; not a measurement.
{"formula": "KNb4O6", "space_group": "P4/mmm", "property": "Bader charges", "method": {"name": "r²SCAN, with Bader's analysis of the density", "program": "our DFT code", "known_error": "In our tests on over 100 crystals, our DFT code's and VASP's mean charges of an element differed by 0.01 e in the median, and by about 0.3 e at most, in perchlorates, where our DFT code's match a calculation with all the electrons."}, "notes": ["Sites are numbered by element in the order of the structure's list, and are given only where an element's atoms differ by 0.05 e or more.", "A Bader charge is not an oxidation state: in a salt it's usually smaller, and in an alloy it also counts how the atoms share the space.", "Our own script averages the atoms' charges, and gives any maximum of the density on a bond between two like atoms of a non-metal or metalloid to those atoms.", "Electrons between the atoms, as in an electride, count as an atom's unless the density has a maximum there."], "structure": {"cell": {"a": 4.148, "c": 8.25}, "sites": [["K", "1a", 0, 0, 0], ["Nb", "2e", 0, 0.5, 0.5], ["Nb", "2h", 0.5, 0.5, 0.2415], ["O", "1b", 0, 0, 0.5], ["O", "1c", 0.5, 0.5, 0], ["O", "4i", 0, 0.5, 0.2449]], "relaxed_in": "r²SCAN", "starting_structure": "a measured one from the Crystallography Open Database"}, "values": {"mean_charges_e": {"K": 0.86, "Nb": 1.7, "O": -1.28}, "charges_of_unlike_sites_e": {"Nb1": 1.27, "Nb2": 2.14, "O1": -1.31, "O2": -1.22, "O3": -1.28}, "mean_basin_volumes_Å3": {"K": 16.8, "Nb": 12.4, "O": 12.6}}, "ground_state": {"method": "r²SCAN", "program": "our DFT code", "energy_above_hull_meV_per_atom": 0, "magnetic_order": "none"}, "run_times": {"this_property": ["Our DFT code, r²SCAN single point with Bader charges (11 atoms, 576 k-points): 16 s on 4 vCPUs (AMD EPYC)."]}}